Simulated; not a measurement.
{"material": "amorphous Ti₅₅Ge₄₅ oxide", "family": "optical oxide films and glasses", "design": {"base": "Ge", "second": "Ti", "second_percent": 55, "third": null, "third_percent": 0, "fourth": null, "fourth_percent": 0}, "nominal_atomic_percent": {"Ge": 15.0, "O": 66.67, "Ti": 18.33}, "method": "One cell of this glass, which learned potentials quenched from the melt and DFT then relaxed. One cell's values scatter about the glass's. Springs kept the hot anions from pairing. So fast a quench leaves more disorder than a real glass has, and the composition may really crystallise or unmix. VASP then calculated the cells in r²SCAN+rVV10 at one k-point, without spin. A cell counts as relaxed if no force is over 0.15 eV/Å. A learned potential proposes how the ions follow a strain or a field, and directions in which it slides are pinned. That can leave one cell's modulus a fifth too high. The moduli are Voigt's averages, an upper bound. Neighbours are counted within 1.32 times the cation's usual distance to its three nearest anions, and their means are over the cations. The mean bond length averages each kind of bond's median. The formation energy is from the elements' crystals and molecules, whose runs had their own cutoff and k-meshes, with no correction. The electrons' responses are plain r²SCAN's. The spectrum is of independent electrons on a finer mesh, with the empty bands raised by HSE06's shift. Tauc's line is fitted where α is 30,000 to 200,000 per cm, and no gap is given where it ends well below the cells' lowest transitions. The index is at 633 nm, from ε∞ in a finite field, with that spectrum's dispersion.", "check_against_measurements": {"summary": "Against measurements on dense films and bulk glasses of oxides and oxynitrides, this method's mean error, and its root-mean-square error in a change, were: density 1% low and 5% (45 cases); Young's modulus 18% low and 21% (29 cases); index 1% high and 3% (34 cases); dielectric constant κ 3% low and 37% (76 cases); Tauc gap 13% low and 23% (31 cases, and 1 with no value). Over amorphous materials of all sorts, they were 1% high and 2% for 50 bond lengths, and 1% high and 13% for 53 coordination numbers. No formation energy or thermal conductivity was compared.", "properties": {"density": {"bar": "met", "least_change_taken_as_resolved": "12%"}, "Young's modulus": {"bar": "missed, with an error in a change of 21% (23% among films), against a bar of 11% and 64% for predicting no change", "least_change_taken_as_resolved": "26%"}, "refractive index": {"bar": "missed, with an error in a change of 4.1% among films, against a bar of 3.5% and 19% for predicting no change", "least_change_taken_as_resolved": "7%"}, "dielectric constant κ": {"bar": "missed, with an error in a change of 37% (45% among films), against a bar of 15% and 90% for predicting no change", "least_change_taken_as_resolved": "57%"}, "Tauc gap": {"bar": "missed, with an error in a change of 23%, against a bar of 9% and 39% for predicting no change", "least_change_taken_as_resolved": "26%"}, "mean bond length": {"bar": "missed, with an error in a change of 2.7% among films, against a bar of 2% and 22% for predicting no change", "least_change_taken_as_resolved": "4%"}, "mean coordination number": {"bar": "missed, with an error in a change of 13% (15% among films), against a bar of 10% and 69% for predicting no change", "least_change_taken_as_resolved": "17%"}}}, "atoms_in_the_cell": {"Ge": 15, "O": 68, "Ti": 19}, "density_g_per_cm3": 4.28, "youngs_modulus_gpa": 121.923, "mean_coordination": 5.235, "mean_bond_length_angstrom": 1.889, "formation_energy_ev_per_atom": -2.58, "static_dielectric_constant": 17.954, "refractive_index": 2.149, "tauc_gap_ev": 4.019, "bulk_modulus_gpa": 100.68, "shear_modulus_gpa": 46.96, "electronic_dielectric_constant": 4.399, "hse06_gap_between_levels_at_gamma_ev": 4.103, "failures": [], "structure_from_the_learned_potential": {"cubic_cell_side_angstrom": 10.634, "positions_angstrom": {"Ge": [[0.556, 9.326, 5.166], [6.784, 0.018, 7.543], [3.511, 7.766, 5.238], [2.644, 4.937, 5.411], [0.958, 4.781, 10.038], [2.573, 0.357, 1.613], [4.29, 3.869, 9.597], [9.129, 2.385, 4.734], [6.427, 7.517, 10.02], [6.466, 8.331, 5.12], [1.707, 2.579, 4.154], [9.748, 6.89, 3.722], [8.839, 5.952, 0.922], [5.204, 3.018, 6.645], [2.92, 6.72, 8.071]], "O": [[2.624, 9.365, 0.45], [2.248, 8.914, 4.822], [6.409, 6.622, 5.615], [0.492, 5.911, 3.447], [7.666, 0.845, 10.214], [4.194, 7.391, 6.802], [9.386, 3.747, 5.864], [2.867, 1.673, 0.476], [8.528, 5.836, 4.337], [9.137, 9.946, 1.427], [2.507, 4.11, 3.712], [1.817, 6.334, 9.536], [6.616, 4.044, 6.144], [4.847, 8.636, 4.428], [4.79, 10.397, 0.422], [6.66, 0.035, 2.148], [4.758, 7.966, 10.308], [2.159, 1.195, 5.27], [5.963, 5.045, 3.046], [9.541, 1.184, 6.028], [9.184, 2.529, 8.206], [2.541, 3.554, 9.417], [0.001, 2.366, 3.671], [1.462, 3.595, 5.806], [10.26, 0.719, 9.658], [7.571, 8.732, 10.557], [0.631, 9.974, 6.812], [2.645, 0.344, 8.942], [4.925, 4.64, 0.395], [0.21, 10.266, 3.769], [9.014, 7.322, 2.097], [3.08, 6.34, 4.333], [6.05, 8.039, 1.915], [1.995, 6.09, 6.684], [5.462, 10.128, 8.548], [4.264, 4.447, 5.957], [5.224, 1.215, 4.37], [3.818, 2.153, 7.204], [3.796, 10.331, 6.247], [0.842, 0.572, 1.3], [7.676, 8.603, 3.896], [7.671, 5.307, 7.949], [9.163, 1.978, 1.439], [10.119, 7.949, 5.074], [8.453, 0.921, 3.785], [5.05, 2.214, 9.905], [10.079, 5.802, 10.416], [3.547, 7.007, 1.955], [1.745, 4.792, 1.055], [1.131, 7.349, 1.37], [5.587, 3.896, 8.237], [2.676, 8.385, 8.723], [6.175, 2.512, 1.746], [6.618, 1.755, 7.148], [0.308, 4.677, 8.297], [8.441, 10.253, 8.138], [7.656, 3.482, 9.997], [0.247, 3.093, 10.356], [3.557, 9.926, 2.687], [8.298, 4.558, 1.773], [0.987, 1.833, 7.803], [6.405, 7.367, 8.293], [10.378, 8.723, 9.85], [7.152, 6.127, 0.228], [4.247, 5.675, 8.627], [6.798, 9.707, 6.098], [2.746, 1.489, 3.079], [7.598, 3.116, 4.037]], "Ti": [[3.941, 9.675, 9.469], [4.323, 8.484, 1.54], [5.985, 1.163, 0.322], [1.53, 1.757, 9.92], [9.034, 9.891, 10.142], [0.062, 3.443, 7.143], [7.606, 3.566, 8.126], [5.895, 5.857, 7.396], [7.558, 8.987, 2.117], [10.053, 0.598, 7.598], [3.665, 0.203, 4.426], [2.012, 5.937, 2.363], [6.429, 4.409, 1.401], [10.02, 0.651, 2.446], [1.349, 8.023, 10.402], [7.049, 4.934, 4.489], [9.059, 2.304, 10.344], [2.659, 0.801, 7.096], [6.712, 1.49, 3.271]]}}, "structure_relaxed_by_dft": {"cubic_cell_side_angstrom": 10.619, "positions_angstrom": {"Ge": [[0.573, 9.37, 5.113], [6.782, 0.014, 7.535], [3.507, 7.793, 5.231], [2.619, 4.945, 5.414], [0.989, 4.73, 10.042], [2.563, 0.344, 1.604], [4.293, 3.891, 9.557], [9.084, 2.375, 4.745], [6.407, 7.502, 10.031], [6.47, 8.319, 5.104], [1.676, 2.601, 4.141], [9.753, 6.869, 3.711], [8.811, 5.903, 0.927], [5.184, 3.01, 6.645], [2.91, 6.715, 8.07]], "O": [[2.618, 9.345, 0.47], [2.272, 8.961, 4.763], [6.383, 6.611, 5.609], [0.478, 5.836, 3.438], [7.653, 0.85, 10.194], [4.171, 7.41, 6.804], [9.229, 3.691, 5.986], [2.907, 1.667, 0.477], [8.541, 5.831, 4.384], [9.136, 9.948, 1.416], [2.537, 4.101, 3.706], [1.824, 6.303, 9.55], [6.588, 4.045, 6.109], [4.857, 8.624, 4.401], [4.797, 10.375, 0.409], [6.646, 0.033, 2.148], [4.731, 7.945, 10.313], [2.199, 1.273, 5.298], [5.893, 5.076, 3.087], [9.569, 1.159, 5.996], [9.205, 2.448, 8.197], [2.532, 3.56, 9.42], [10.577, 2.427, 3.666], [1.371, 3.637, 5.76], [10.252, 0.671, 9.625], [7.566, 8.714, 10.555], [0.679, 9.977, 6.78], [2.635, 0.321, 8.946], [4.888, 4.644, 0.407], [0.256, 10.332, 3.721], [8.992, 7.292, 2.089], [3.044, 6.357, 4.348], [6.067, 8.014, 1.899], [1.971, 6.068, 6.709], [5.452, 10.114, 8.537], [4.223, 4.423, 5.973], [5.198, 1.243, 4.371], [3.831, 2.145, 7.294], [3.794, 10.32, 6.238], [0.84, 0.64, 1.217], [7.691, 8.582, 3.886], [7.709, 5.332, 7.859], [9.131, 2.006, 1.419], [10.146, 7.975, 5.017], [8.434, 0.917, 3.756], [5.07, 2.243, 9.878], [10.084, 5.737, 10.446], [3.555, 6.978, 1.969], [1.765, 4.747, 1.081], [1.132, 7.32, 1.408], [5.629, 3.918, 8.205], [2.662, 8.369, 8.74], [6.15, 2.516, 1.738], [6.629, 1.754, 7.118], [0.292, 4.653, 8.302], [8.439, 10.211, 8.127], [7.705, 3.505, 9.865], [0.249, 3.047, 10.342], [3.591, 9.936, 2.679], [8.215, 4.538, 1.809], [0.998, 1.819, 7.807], [6.398, 7.359, 8.297], [10.374, 8.664, 9.86], [7.125, 6.09, 0.221], [4.252, 5.665, 8.612], [6.799, 9.699, 6.079], [2.668, 1.454, 3.082], [7.567, 3.111, 4.022]], "Ti": [[3.938, 9.653, 9.472], [4.333, 8.46, 1.58], [5.972, 1.168, 0.309], [1.509, 1.695, 9.96], [9.048, 9.845, 10.122], [0.072, 3.413, 7.159], [7.679, 3.585, 7.943], [5.9, 5.866, 7.386], [7.569, 8.981, 2.11], [10.054, 0.576, 7.584], [3.641, 0.229, 4.421], [2.024, 5.894, 2.382], [6.352, 4.431, 1.452], [9.987, 0.718, 2.4], [1.359, 7.976, 10.42], [7.044, 4.938, 4.48], [9.008, 2.305, 10.263], [2.665, 0.8, 7.108], [6.681, 1.495, 3.254]]}}, "run_times": ["melt and quench on the learned potential PET-MAD-S 1.6 (with VASP's single points, to correct its pressure), 6 runs (99 to 102 atoms): 5,816 to 9,157 s each on 4 vCPUs (AMD EPYC, Intel Xeon).", "r²SCAN+rVV10 relaxation in VASP, 6 runs (99 to 102 atoms): 546 to 6,914 s each on 16 vCPUs (AMD EPYC, Intel Xeon).", "r²SCAN response to a field in VASP, 4 runs (99 to 102 atoms): 1,301 to 4,723 s each on 16 vCPUs (AMD EPYC, Intel Xeon).", "r²SCAN response to a field in VASP (again, by damped steps, as the Born charges had missed their sum rule) (99 atoms): 6,562 s on 16 vCPUs (AMD EPYC).", "r²SCAN+rVV10 force constants in VASP, 4 runs (99 to 102 atoms): 1,236 to 2,719 s each on 16 vCPUs (AMD EPYC).", "r²SCAN+rVV10 elastic constants in VASP, 5 runs (99 to 102 atoms): 1,967 to 2,762 s each on 16 vCPUs (AMD EPYC, Intel Xeon).", "HSE06 levels in VASP, 4 runs (99 to 102 atoms): 223 to 447 s each on 16 vCPUs (AMD EPYC, Intel Xeon).", "r²SCAN optical spectrum in VASP, 4 runs (99 to 102 atoms): 769 to 1,433 s each on 16 vCPUs (AMD EPYC, Intel Xeon).", "r²SCAN+rVV10 elastic constants in VASP, with no result: 2,397 s on 16 vCPUs (Intel Xeon)."]}